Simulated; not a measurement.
{"formula": "Sr4Ca3Mg", "space_group": "P4/mmm", "property": "Bader charges", "method": {"name": "r²SCAN, with Bader's analysis of the density", "program": "our DFT code", "known_error": "In our tests on over 100 crystals, our DFT code's and VASP's mean charges of an element differed by 0.01 e in the median, and by about 0.3 e at most, in perchlorates, where our DFT code's match a calculation with all the electrons."}, "notes": ["Sites are numbered by element in the order of the structure's list, and are given only where an element's atoms differ by 0.05 e or more.", "A Bader charge is not an oxidation state: in a salt it's usually smaller, and in an alloy it also counts how the atoms share the space.", "Our own script averages the atoms' charges, and gives any maximum of the density on a bond between two like atoms of a non-metal or metalloid to those atoms.", "Electrons between the atoms, as in an electride, count as an atom's unless the density has a maximum there."], "structure": {"cell": {"a": 4.19, "c": 21.239}, "sites": [["Sr", "2g", 0, 0, 0.1338], ["Sr", "2g", 0, 0, 0.4023], ["Ca", "1c", 0.5, 0.5, 0], ["Ca", "2h", 0.5, 0.5, 0.2677], ["Mg", "1d", 0.5, 0.5, 0.5]], "relaxed_in": "r²SCAN", "starting_structure": "a calculated one from the Alexandria database"}, "values": {"mean_charges_e": {"Sr": 0.92, "Ca": -0.72, "Mg": -1.55}, "charges_of_unlike_sites_e": {"Sr1": 0.82, "Sr2": 1.03, "Ca1": -0.79, "Ca2": -0.68}, "mean_basin_volumes_Å3": {"Sr": 32.1, "Ca": 62.9, "Mg": 55.9}}, "ground_state": {"method": "r²SCAN", "program": "our DFT code", "energy_above_hull_meV_per_atom": 38, "magnetic_order": "none"}, "run_times": {"this_property": ["Our DFT code, r²SCAN single point with Bader charges (8 atoms, 288 k-points): 25 s on 4 vCPUs (AMD EPYC)."]}}